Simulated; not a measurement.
{"film": "amorphous InGaZnO₄ (cooled at 270 K/ps)", "defect": "one added H", "method": "Plane-wave PAW DFT in VASP 6.6.1, with the potentials In_d, Ga_d_GW, Zn, O and H, at 450 eV, in a periodic amorphous cell of about 72 metal atoms, made self-consistent at the one k-point (¼, ¼, ¼). Each run begins with a rough one in PBEsol, which in a charged cell gives a BRMIX warning, as it starts from neutral atoms. Every run is a single point at a structure that r²SCAN relaxed in our DFT code, in a cell that a learned potential had quenched. A defect's structure is a minimum from a search about one site. It needn't be the lowest there, nor its charge the stable one. The cell has one defect for about 100 O, and a uniform background cancels any charge. Its O are matched to the perfect film's by the least movement, which also names any vacant site, and a distance from the defect is from the nearest of that site and its H. r²SCAN and LAK are meta-GGAs, and HSE06 is a screened hybrid. A quadrupole coupling, as NMR sees it, is C_Q = eQV_zz/h, where V_zz is the largest principal value in size of the electric field gradient at the nucleus, with the atoms at rest and no spin. η is that tensor's asymmetry, from 0 to 1, and near 1 the sign of C_Q means little. Q is 2.85783 for ²H, −25.58 for ¹⁷O, 772 for ¹¹⁵In, 107 for ⁷¹Ga and 122 for ⁶⁷Zn, in mb (Pyykkö, Mol. Phys. 116, 1328, 2018), the last good to 8%. The cores are frozen, so their polarisation is left out. The atoms described are any H, any hydroxyl's O, the nearest metal to any H on metal and, where electrons are trapped, the nearby metal or pair of metals whose spheres gain most s electrons in r²SCAN. Beside an H, those must also match the metals that hold the electrons in our DFT code. If that leaves no O or no metal, the most changed one is added, which is that within 4 Å whose 1s level the defect moves most, up or down. In, Ga and Zn count as bonded to O within 2.65, 2.35 and 2.5 Å, and to H within 2.45, 2.2 and 2.25, and H to O within 1.3.", "film's_making": "The film is modelled by 8 cubic, periodic and stoichiometric cells of 168 atoms, with no surface and no hydrogen of their own. A learned potential cooled each from a melt, at 270 K/ps from 1,900 to 700 K, at no pressure. r²SCAN relaxed the cells to zero pressure, though a cube keeps a shear stress of about 1 GPa, and aged them: it put a vacancy (neutral, and +2) or a proton at each O, or a hydride beside each metal atom, relaxed, undid that and relaxed again, and kept any form that was over 0.04 eV lower with no O–O or metal–metal bond. A wider search can still find lower ones. A sputtered or ALD film isn't made so, and its structure may differ.", "known_errors": "Against PySCF's r²SCAN with all electrons in 11 small molecules, the gradients at In, Ga and Zn were on average 10 to 12% too small with the usual potentials, and 2 to 4% with semicore ones, which free the next s and p shells. With either they were about 4% too small at O, and 3% too large at H. In four cells of amorphous InGaZnO₄, semicore potentials raised In's by 10%, Ga's by 9% and Zn's by 4%. No value here is corrected for that. In five defects' cells with the usual potentials, a cutoff of 600 eV or four k-points moved an element's in r²SCAN by under 1% on average. No larger cell was tried, and no second code has repeated a film.", "lab_check": "Against seven measured couplings of Zn, Ga and O in crystalline oxides and hydroxides, r²SCAN's median miss was 20%, which misses our bar of 15%, LAK's 20% and HSE06's 18%. r²SCAN's were 20 to 26% too small at three Ga, 43% at the one Zn, and up to 17% too large at three O. With semicore potentials, which we tried afterwards, its median miss was 18%. We found none at In or H, or in a film.", "series": "Quadrupole couplings: added H atoms in amorphous InGaZnO₄ (cooled at 270 K/ps)", "cell": {"name": "cell 5, site 112", "atoms_with_no_defect": "In24 Ga24 Zn24 O96", "side_Å": 12.91, "film's_density_g/cm³": 5.75}, "charge": "+1", "hydrogen_is": "a hydroxyl", "atoms_within_4_Å_of_the_defect_or_described_below,_by_their_numbers_in_this_cell,_xyz_in_Å": "H 168: 0.00 0.00 0.00; O 74: 0.31 -0.83 0.41; Ga 34: -1.05 -2.18 0.17; O 160: 0.11 2.14 -1.25; O 112: -2.31 -0.91 -0.44; In 8: 2.36 -0.90 -0.72; O 81: -1.36 1.80 1.40; O 90: 2.46 1.12 -0.12; In 2: -0.23 0.58 2.72; Zn 66: 0.51 0.89 -2.73; Ga 38: -1.24 2.80 -0.26; Ga 39: -2.39 0.24 -2.00; O 92: 1.41 -0.86 -2.73; In 13: -3.07 0.50 1.05; O 78: -2.76 1.68 -0.91; O 116: -2.15 -0.54 2.70; O 79: -1.24 0.50 -3.32; Zn 67: 1.93 2.79 -1.21; Ga 35: 2.54 2.13 1.43; O 118: -1.04 -3.22 -1.33; O 129: 1.08 2.36 2.56; O 153: 1.20 -0.65 3.42; O 110: 0.91 -3.35 1.36; O 80: 1.98 -2.95 -1.24; Zn 62: 1.92 -2.13 2.50; O 97: -1.85 -3.14 1.55", "about_this_form": ["The perfect film here is a lower form of the cell, to which the search for this defect led."], "nuclei": [{"nucleus": "²H of atom 168", "is": "a hydroxyl's H", "neighbours_(and_how_many_O_each_metal_has)": "nearest O at 0.975 and 2.48 Å; its O has Ga at 1.93 Å (4 O), In at 2.35 Å (6 O)", "C_Q_MHz": {"r²SCAN": 0.274, "LAK": 0.274, "HSE06": 0.275}, "η": {"r²SCAN": 0.02, "LAK": 0.02, "HSE06": 0.02}}, {"nucleus": "¹⁷O of atom 74", "is": "a hydroxyl's O", "neighbours_(and_how_many_O_each_metal_has)": "Ga at 1.93 Å (4 O), In at 2.35 Å (6 O); H at 0.975 Å", "from_the_defect_Å": 0.97, "in_the_perfect_film": "Ga at 1.86 Å (4 O), In at 2.25 Å (6 O), In at 2.32 Å (6 O)", "moved_from_there_Å": 0.28, "in_the_perfect_film_in_r²SCAN": {"C_Q_MHz": 5.43, "η": 0.34}, "C_Q_MHz": {"r²SCAN": -6.08, "LAK": -6.35, "HSE06": -6.1}, "η": {"r²SCAN": 0.49, "LAK": 0.44, "HSE06": 0.52}}, {"nucleus": "⁷¹Ga of atom 34", "is": "the most changed metal within 4 Å", "neighbours": "O at 1.82, 1.86, 1.89 and 1.93 Å; nearest metal Zn at 3.27 Å", "from_the_defect_Å": 2.43, "in_the_perfect_film": "O at 1.85, 1.86, 1.90 and 1.91 Å; nearest metal Zn at 3.34 Å", "moved_from_there_Å": 0.11, "in_the_perfect_film_in_r²SCAN": {"C_Q_MHz": -16.9, "η": 0.68}, "C_Q_MHz": {"r²SCAN": 16.5, "LAK": 16.7, "HSE06": 17.0}, "η": {"r²SCAN": 0.15, "LAK": 0.17, "HSE06": 0.16}}], "other_atoms_within_4_Å": {"columns": "the atom (and its neighbours), its distance from the defect in Å, C_Q in MHz in the perfect film in r²SCAN, the same here in r²SCAN, LAK and HSE06, and η here in r²SCAN", "rows": ["O 160 (GaZn2) 2.48 -4.24 4.64 4.28 4.82 0.84", "O 112 (In2Ga2) 2.52 -2.68 -2.71 -2.59 -2.77 0.61", "In 8 (6 O) 2.63 214 235 232 245 0.52", "O 81 (In2GaZn) 2.65 2.55 2.97 2.72 3.16 0.81", "O 90 (InGaZn) 2.71 5.74 5.87 5.57 6.06 0.66", "In 2 (5 O, was 6 O) 2.79 -290 -280 -279 -298 0.42", "Zn 66 (4 O) 2.91 27.2 24.8 25.1 24.9 0.48", "Ga 38 (5 O) 3.07 -16.2 -16.3 -16.4 -17.2 0.68", "Ga 39 (4 O) 3.13 27.2 28.8 28.9 30.1 0.47", "O 92 (In2Zn2) 3.20 -2.55 -2.34 -2.20 -2.41 0.62", "In 13 (6 O) 3.28 158 159 158 166 0.41", "O 78 (In2Ga2) 3.36 -2.81 -2.85 -2.68 -2.95 0.83", "O 116 (In2GaZn) 3.49 2.67 3.00 2.84 3.15 0.55", "O 79 (GaZn2) 3.58 -4.52 -4.43 -4.15 -4.61 0.88", "Zn 67 (5 O) 3.60 30.5 28.0 28.5 28.3 0.56", "Ga 35 (4 O) 3.60 -14.4 -14.0 -13.9 -14.6 0.78", "O 118 (InGaZn) 3.64 5.34 5.26 4.90 5.48 0.13", "O 129 (InGaZn2) 3.64 4.36 4.14 3.98 4.27 0.58", "O 153 (In2Zn) 3.68 4.84 5.36 4.89 5.65 0.34", "O 110 (InGaZn) 3.73 4.99 -3.49 -3.41 -3.55 0.86", "O 80 (In2Ga) 3.77 4.28 4.40 4.05 4.63 0.44", "Zn 62 (4 O) 3.80 -26.6 25.1 25.6 25.7 0.63", "O 97 (InGa2Zn) 3.96 -2.66 -3.00 -2.89 -3.12 0.58"]}, "run_times": ["r²SCAN ground state, with core levels and field gradients, in VASP, 2 runs (168 to 169 atoms): 538 to 888 s each on 16 vCPUs (AMD EPYC).", "LAK ground state, with core levels and field gradients, in VASP (169 atoms): 991 s on 16 vCPUs (AMD EPYC).", "HSE06 ground state, with core levels and field gradients, in VASP (169 atoms): 2,542 s on 16 vCPUs (Intel Xeon)."]}